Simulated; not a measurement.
{"formula": "Zr2Rh3Ir3", "space_group": "Pmmm", "property": "electric field gradients and quadrupole couplings", "method": {"name": "r²SCAN", "program": "dft", "known_error": "These runs use's own PAW data, which differ from the ground state's."}, "notes": ["The gradients are for atoms at rest. Vzz is the tensor's principal value of largest size. A coupling is the size of eQVzz/h, for the isotope's tabulated quadrupole moment Q (Stone, IAEA, INDC(NDS)-0833, 2021). A site's number counts its element's sites in the structure's order.", "Spin–orbit coupling is left out, which can move the gradients at and beside Ir. In our tests it moved some heavy elements' by next to nothing, and Bi's in Bi₂Se₃ by over half."], "caution": "Some of these results are doubtful; see the notes after them.", "structure": {"cell": {"a": 3.937, "b": 3.954, "c": 7.873}, "sites": [["Zr", "2q", 0, 0, 0.2494], ["Rh", "1b", 0.5, 0, 0], ["Rh", "1d", 0.5, 0, 0.5], ["Rh", "1e", 0, 0.5, 0], ["Ir", "1g", 0, 0.5, 0.5], ["Ir", "2t", 0.5, 0.5, 0.2506]], "relaxed_in": "r²SCAN", "starting_structure": "a calculated one from the Alexandria database"}, "values": {"sites": {"Zr": {"Vzz_1e21_V_per_m2": 1.28, "asymmetry": 1.0, "isotope": "91Zr", "quadrupole_coupling_size_MHz": 5.43, "highest_NQR_line_MHz": 1.44}, "Rh1": {"Vzz_1e21_V_per_m2": -3.47, "asymmetry": 0.62}, "Rh2": {"Vzz_1e21_V_per_m2": -3.01, "asymmetry": 0.26}, "Rh3": {"Vzz_1e21_V_per_m2": -3.45, "asymmetry": 0.29}, "Ir1": {"Vzz_1e21_V_per_m2": -7.32, "asymmetry": 0.35, "Vzz_axis": "along a", "isotope": "191Ir", "quadrupole_coupling_size_MHz": 144, "highest_NQR_line_MHz": 73.6}, "Ir2": {"Vzz_1e21_V_per_m2": -8.34, "asymmetry": 0.15, "Vzz_axis": "along c", "isotope": "191Ir", "quadrupole_coupling_size_MHz": 165, "highest_NQR_line_MHz": 82.6}}}, "ground_state": {"method": "r²SCAN", "program": "dft", "energy_above_hull_meV_per_atom": 0, "magnetic_order": "none"}, "notes_on_the_results": {"notes": ["At Ir1, a coarser mesh of k-points changes the gradient by 6%.", "By Löwdin's projections in the DFT code, Ir1's d orbitals hold 7.93 electrons, and dxy + dx²−y² − (dxz + dyz)/2 − dz² is +0.07, with z along the axis of Vzz; Ir2's d orbitals hold 7.94 electrons, and dxy + dx²−y² − (dxz + dyz)/2 − dz² is +0.07, with z along the axis of Vzz. These counts move charge from anions to cations, so they compare only between sites with like neighbours, and to about 0.03 electron. A positive imbalance makes Vzz more positive, but uneven p orbitals, which aren't counted, often outweigh it.", "The gradient at Ir1 and Ir2 is less sure than the known error says.", "At Zr, Rh1, Rh2 and Rh3, a coarser mesh of k-points may change the gradient by up to a quarter, or by 0.04 × 10²¹ V/m² where it is small.", "Where the asymmetry is near 1, Vzz's sign and axis say little."]}, "run_times": {"this_property": ["r²SCAN single point with electric field gradients (8 atoms, 3,150 k-points): 2.7 min on 4 vCPUs (Intel Xeon).", "r²SCAN single point with electric field gradients on a coarser k-mesh as a check (8 atoms, 1,408 k-points): 1.8 min on 4 vCPUs (Intel Xeon).", "r²SCAN single point (8 atoms, 700 k-points): 34 s on 4 vCPUs (AMD EPYC).", "Together these used 20 vCPU-minutes."]}}